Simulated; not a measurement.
{"formula": "Hf7Pt3", "space_group": "P6_3mc", "property": "electric field gradients and quadrupole couplings", "method": {"name": "r²SCAN", "program": "dft", "known_error": "These runs use's own PAW data, which differ from the ground state's."}, "notes": ["The gradients are for atoms at rest. Vzz is the tensor's principal value of largest size. A coupling is the size of eQVzz/h, for the isotope's tabulated quadrupole moment Q (Stone, IAEA, INDC(NDS)-0833, 2021). A site's number counts its element's sites in the structure's order.", "Spin–orbit coupling is left out, which can move the gradients at and beside Hf and Pt. In our tests it moved some heavy elements' by next to nothing, and Bi's in Bi₂Se₃ by over half.", "We haven't compared a gradient at Pt with measurement, so the known error doesn't cover it."], "caution": "Some of these results are doubtful; see the notes after them.", "values": {"sites": {"Hf1": {"Vzz_1e21_V_per_m2": 7.41, "asymmetry": 0.0, "isotope": "177Hf", "quadrupole_coupling_size_MHz": 604, "highest_NQR_line_MHz": 129}, "Hf2": {"Vzz_1e21_V_per_m2": -27.4, "asymmetry": 0.86, "isotope": "177Hf", "quadrupole_coupling_size_MHz": 2233, "highest_NQR_line_MHz": 441}, "Hf3": {"Vzz_1e21_V_per_m2": 9.96, "asymmetry": 0.35, "isotope": "177Hf", "quadrupole_coupling_size_MHz": 812, "highest_NQR_line_MHz": 172}, "Pt": {"Vzz_1e21_V_per_m2": 45.0, "asymmetry": 0.01, "Vzz_axis": "at 49° to its shortest bond (to Hf)"}}}, "structure": {"cell": {"a": 9.153, "c": 5.798}, "sites": [["Hf", "2b", "1/3", "2/3", 0], ["Hf", "6c", 0.1397, 0.8603, 0.1611], ["Hf", "6c", 0.4599, 0.5401, 0.4525], ["Pt", "6c", 0.1881, 0.8119, 0.7204]], "relaxed_in": "r²SCAN", "starting_structure": "a calculated one from the Alexandria database"}, "ground_state": {"method": "r²SCAN", "program": "dft", "energy_above_hull_meV_per_atom": 33, "magnetic_order": "none"}, "notes_on_the_results": {"notes": ["Among the atoms of Pt, Vzz lies along 6 different directions.", "By Löwdin's projections in the DFT code, Pt's d orbitals hold 8.80 electrons, and dxy + dx²−y² − (dxz + dyz)/2 − dz² is −0.01, with z along the axis of Vzz. These counts move charge from anions to cations, so they compare only between sites with like neighbours, and to about 0.03 electron. A positive imbalance makes Vzz more positive, but uneven p orbitals, which aren't counted, often outweigh it.", "The gradient at Pt is what is left of large parts that cancel.", "At Hf1, Hf2 and Hf3, a coarser mesh of k-points may change the gradient by up to a quarter, or by 0.04 × 10²¹ V/m² where it is small.", "Where the asymmetry is near 1, Vzz's sign and axis say little."]}, "run_times": {"this_property": ["r²SCAN single point with electric field gradients (20 atoms, 539 k-points): 3.2 min on 4 vCPUs (Intel Xeon).", "r²SCAN single point with electric field gradients on a coarser k-mesh as a check (20 atoms, 324 k-points): 5.3 min on 4 vCPUs (Intel Xeon).", "r²SCAN single point (20 atoms, 324 k-points): 2.3 min on 16 vCPUs (Intel Xeon).", "Together these used 71 vCPU-minutes."]}}